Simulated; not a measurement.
{"material": "amorphous SiO₂/largely crystalline HfO₂ with an oxide layer of 75% Tb and 25% Sc", "family": "dipole layers between amorphous silica and largely crystalline hafnia", "design": {"dopant": "Sc", "codopant": "Tb", "share": 75}, "added_cations_1e14_per_cm2": {"Sc": 1.81, "Tb": 5.44}, "method": "Learned potentials made this structure. NEP89 quenched the two films, and PET-MAD relaxed them, and then, with every mass set to 25 u, melted the middle of the stack at 5000 K, held it at 3200 K for 4.5 ps, cooled it to 1400 K in 9 ps and then to 100 K, and relaxed it. r²SCAN in our DFT code at 500 eV (PAW, Γ point, dipole correction) then relaxed it for up to 12 steps, towards 0.12 eV/Å. Atoms tagged 0 stayed where the potentials put them, and those tagged 2 moved as one body. The undoped stacks' and crystalline oxides' values were calculated beforehand in our DFT code, with the same PAW files. A threshold shift is the vacuum step of a blank, which is the same stack with a layer of HfO₂, less this stack's. The learned potential is poor for open 4f shells, so it melted Y in place of Tb, and only the DFT relaxation tells the two apart. There Tb is trivalent, with its 4f electrons held in the core, so their levels are left out of the gap.", "check_against_measurements": "This method missed its check: for six elements, differences between mean shifts were 0.32 V off, where 0.25 was allowed and predicting no change gives 0.44. That supports a large change's direction, and not its size. The other quantities are unchecked. Measured with Sc alone, in other stacks: −0.05 V for a whole film of its oxide, with fixed charge taken out (Adachi et al., ECS Transactions 11(4), 157, 2007). No measured shift was compared for Tb.", "limits": "There is no silicon channel, gate metal or fixed charge, and the layer was put at the interface by hand. The potentials have no explicit long-range electrostatics. PET-MAD's energies favour large dipoles more than r²SCAN's do, so it probably exaggerates differences between layers. The slab's free faces can set its gap. The melt's height is fixed by an assumed volume for each oxide, which the added thickness mostly repeats.", "note": "This is one small glass. Its step scatters from glass to glass by 0.6 to 1.2 V, depending on the layer, so only the mean of many is a prediction. A state's shares are as our DFT code divides it among the atoms, and another division would give other shares.", "caution": "Some of these results are doubtful; see the notes after them.", "zero_of_the_shifts": "The blank only adds HfO₂ to HfO₂, which should shift nothing, yet its vacuum step lies 0.26 ± 0.05 V from that of the stack with no layer, for an unknown cause. So the zero of these shifts is unsure by about that much, and those from the blank were mostly more negative than the measured ones. This layer's mean shift is negative from the blank and positive from the stack with no layer, so the calculation doesn't show which way it moves a threshold.", "threshold_shift_of_all_cells_V": {"mean": -0.254, "standard_error": 0.078, "cells": 127, "mean_from_the_stack_with_no_layer": 0.014}, "r2SCAN": {"vacuum_step_hafnia_less_silica_eV": -2.121, "slab_gap_eV": 3.883, "highest_filled_state_shares": {"O": 0.95, "Si": 0.03, "Hf": 0.0, "Tb": 0.01, "Sc": 0.01}, "lowest_empty_state_shares": {"O": 0.39, "Si": 0.0, "Hf": 0.61, "Tb": 0.0, "Sc": 0.0}, "threshold_shift_V": 0.826, "largest_force_left_eV_per_angstrom": 0.338, "dopants": {"Sc": {"effective_coordination_number": 4.51, "oxygen_bond_angstrom": 2.025, "share_of_its_oxygens_on_Si": 0.9, "share_of_its_oxygens_on_Hf": 0.3}, "Tb": {"effective_coordination_number": 5.4, "oxygen_bond_angstrom": 2.287, "share_of_its_oxygens_on_Si": 0.65, "share_of_its_oxygens_on_Hf": 0.5}}, "Si_O_Si_bridges": 37, "oxygens_on_one_Si": 23, "O_O_bonds": 0}, "structure_from_the_learned_potentials": {"cell_angstrom": [10.5, 10.5, 29.0], "elements": "O O Si O O O O Si O O O Si O O O Si O Si Si O O O O O O O Si O Si Si O O O Si O O Si O Si O Si O O O O Si O O Si O Si O O O O Si O O Si O O Si Si O O Si Si O Si Si O O O O Hf O O O O O O O O O Hf Hf O Hf Hf O O Hf O Hf O O O Hf O Hf Hf O O O O O O Hf Hf O O O Hf Hf O O Hf O Hf O O Hf O O O Hf O O O O Hf Hf O Hf O O O Hf O O O O Hf Hf Tb O O O Tb O Sc Tb O O O O O Tb Tb O O Sc O Tb", "tags": "10001001100001100100101100100110101011111001100111110011100001001111001122121112221222121112211211212121222122111212121122221221111222112111212111111111111111111111", "positions_angstrom": [[6.212, 8.431, 9.938], [10.329, 9.98, 5.511], [3.38, 1.358, 6.214], [6.757, 5.049, 8.408], [0.612, 9.664, 10.126], [6.169, 8.656, 5.71], [4.841, 9.188, 7.893], [4.899, 9.206, 12.892], [9.44, 3.67, 15.813], [3.032, 5.545, 5.285], [8.821, 7.913, 5.586], [7.364, 7.682, 6.254], [7.902, 3.769, 6.438], [8.574, 7.416, 10.427], [3.077, 1.644, 10.331], [0.332, 0.782, 6.329], [10.494, 8.426, 7.619], [4.219, 2.073, 9.262], [10.331, 9.633, 8.708], [9.469, 2.91, 8.435], [8.925, 2.856, 13.406], [4.723, 3.605, 9.035], [4.661, 6.538, 8.735], [5.614, 1.365, 9.814], [10.488, 4.592, 6.73], [1.016, 7.548, 5.32], [9.932, 3.832, 9.75], [3.54, 8.05, 5.948], [9.413, 3.357, 6.874], [8.247, 2.957, 14.883], [0.239, 1.057, 12.72], [0.295, 0.471, 7.932], [2.478, 10.148, 12.588], [10.304, 8.426, 5.989], [0.328, 8.282, 12.99], [1.853, 0.997, 5.893], [8.596, 6.035, 11.335], [1.011, 3.266, 13.72], [6.144, 1.094, 11.344], [5.528, 5.38, 10.852], [10.348, 2.608, 12.675], [9.912, 2.078, 6.007], [6.963, 6.157, 5.95], [4.672, 2.059, 14.453], [0.743, 4.661, 9.201], [3.625, 4.202, 6.052], [1.872, 6.428, 7.451], [8.729, 4.807, 10.278], [7.718, 8.321, 9.356], [3.55, 8.659, 10.036], [5.366, 5.109, 9.297], [10.373, 3.044, 11.111], [3.558, 1.579, 7.821], [3.666, 2.724, 5.362], [7.637, 0.549, 11.476], [4.769, 8.142, 9.156], [10.0, 5.938, 12.184], [4.324, 0.111, 5.747], [2.386, 6.914, 5.967], [5.187, 4.408, 6.419], [7.48, 7.823, 7.853], [10.346, 6.835, 13.487], [4.714, 9.126, 6.291], [2.556, 3.998, 7.275], [7.493, 6.21, 12.505], [1.448, 0.736, 16.551], [5.521, 3.214, 13.646], [3.983, 7.831, 12.757], [6.7, 4.818, 6.796], [1.29, 4.928, 7.687], [1.596, 10.101, 17.741], [8.742, 9.609, 9.241], [6.468, 5.624, 23.65], [1.218, 8.378, 21.89], [2.909, 3.479, 17.948], [1.21, 5.651, 21.698], [2.691, 4.462, 16.012], [6.707, 1.536, 19.227], [4.855, 4.299, 17.446], [4.722, 8.38, 21.878], [4.721, 0.405, 21.693], [6.469, 0.374, 23.646], [9.207, 6.804, 14.634], [2.966, 5.626, 23.644], [9.971, 9.498, 22.187], [8.217, 1.661, 23.283], [2.701, 4.458, 19.699], [8.217, 6.91, 23.28], [1.072, 0.456, 19.611], [9.656, 1.596, 19.352], [10.005, 4.261, 19.936], [4.718, 1.663, 23.276], [4.717, 3.129, 21.887], [4.847, 0.478, 19.558], [6.506, 4.578, 20.115], [9.968, 8.063, 23.715], [4.851, 7.441, 17.726], [8.283, 0.217, 19.609], [6.466, 8.066, 23.702], [6.573, 8.485, 17.93], [4.718, 6.915, 23.271], [8.257, 9.801, 17.872], [6.466, 2.816, 23.711], [1.465, 2.209, 18.735], [1.214, 3.126, 21.887], [9.965, 5.621, 23.65], [8.224, 8.375, 21.89], [0.883, 4.545, 15.339], [9.963, 4.245, 22.18], [9.965, 2.814, 23.708], [7.458, 6.844, 18.322], [8.095, 3.944, 18.153], [8.361, 5.61, 19.569], [2.965, 4.246, 22.18], [10.04, 9.716, 20.096], [2.972, 8.065, 23.701], [3.138, 8.513, 17.822], [9.972, 0.373, 23.659], [9.968, 3.098, 18.058], [2.184, 7.298, 18.944], [2.966, 2.815, 23.707], [2.971, 9.498, 22.176], [8.224, 0.4, 21.702], [4.719, 5.65, 21.694], [9.906, 6.807, 19.58], [1.216, 1.662, 23.279], [2.973, 0.374, 23.644], [5.909, 6.633, 14.738], [4.83, 10.088, 17.702], [6.427, 9.53, 19.901], [6.17, 3.423, 18.645], [6.468, 4.247, 22.181], [8.215, 3.122, 21.887], [1.215, 6.912, 23.279], [4.315, 2.254, 18.872], [4.999, 0.014, 11.92], [8.216, 5.65, 21.698], [1.099, 5.787, 19.556], [0.799, 4.598, 17.605], [3.003, 10.046, 19.921], [1.214, 0.403, 21.698], [10.458, 1.408, 16.711], [6.475, 9.498, 22.176], [7.46, 7.778, 14.297], [2.533, 1.376, 13.779], [6.815, 3.664, 14.604], [2.84, 7.725, 16.063], [6.369, 8.549, 12.83], [9.452, 9.954, 11.914], [6.894, 9.025, 15.927], [2.558, 10.224, 10.637], [9.048, 10.293, 15.837], [8.659, 9.475, 13.951], [7.739, 1.52, 15.567], [2.645, 1.796, 16.358], [1.153, 6.198, 14.281], [4.65, 4.563, 13.516], [2.258, 8.508, 14.043], [4.404, 5.957, 16.027], [4.406, 9.785, 14.378], [5.966, 2.476, 12.258], [5.409, 6.214, 12.599], [1.388, 10.389, 15.158], [5.561, 0.455, 15.703]]}, "structure_after_r2SCAN": {"cell_angstrom": [10.5, 10.5, 29.0], "elements": "O O Si O O O O Si O O O Si O O O Si O Si Si O O O O O O O Si O Si Si O O O Si O O Si O Si O Si O O O O Si O O Si O Si O O O O Si O O Si O O Si Si O O Si Si O Si Si O O O O Hf O O O O O O O O O Hf Hf O Hf Hf O O Hf O Hf O O O Hf O Hf Hf O O O O O O Hf Hf O O O Hf Hf O O Hf O Hf O O Hf O O O Hf O O O O Hf Hf O Hf O O O Hf O O O O Hf Hf Tb O O O Tb O Sc Tb O O O O O Tb Tb O O Sc O Tb", "tags": "10001001100001100100101100100110101011111001100111110011100001001111001122121112221222121112211211212121222122111212121122221221111222112111212111111111111111111111", "positions_angstrom": [[6.252, 8.414, 9.93], [10.329, 9.98, 5.511], [3.38, 1.358, 6.214], [6.757, 5.049, 8.408], [0.666, 9.525, 10.06], [6.169, 8.656, 5.71], [4.841, 9.188, 7.893], [4.816, 9.194, 12.697], [9.885, 3.472, 15.517], [3.032, 5.545, 5.285], [8.821, 7.913, 5.586], [7.364, 7.682, 6.254], [7.902, 3.769, 6.438], [8.674, 7.385, 10.341], [3.196, 1.607, 10.379], [0.332, 0.782, 6.329], [10.494, 8.426, 7.619], [4.278, 2.054, 9.241], [10.331, 9.633, 8.708], [9.469, 2.91, 8.435], [9.457, 2.095, 13.362], [4.723, 3.605, 9.035], [4.664, 6.542, 8.74], [5.692, 1.327, 9.702], [10.488, 4.592, 6.73], [1.016, 7.548, 5.32], [9.984, 3.793, 9.727], [3.54, 8.05, 5.948], [9.413, 3.357, 6.874], [8.701, 2.649, 14.705], [0.897, 0.806, 12.156], [0.295, 0.471, 7.932], [3.084, 9.789, 12.419], [10.304, 8.426, 5.989], [0.548, 8.172, 12.851], [1.853, 0.997, 5.893], [8.726, 6.004, 11.243], [1.432, 3.0, 13.463], [6.31, 1.144, 11.215], [5.573, 5.35, 10.825], [10.816, 2.283, 12.458], [9.912, 2.078, 6.007], [6.963, 6.157, 5.95], [5.207, 1.965, 14.314], [0.77, 4.662, 9.201], [3.625, 4.202, 6.052], [1.872, 6.428, 7.451], [8.764, 4.735, 10.249], [7.752, 8.305, 9.344], [3.616, 8.704, 10.044], [5.368, 5.105, 9.282], [10.482, 2.961, 11.03], [3.558, 1.579, 7.821], [3.666, 2.724, 5.362], [7.792, 0.585, 11.302], [4.804, 8.14, 9.15], [10.128, 5.855, 12.069], [4.324, 0.111, 5.747], [2.386, 6.914, 5.967], [5.187, 4.408, 6.419], [7.48, 7.823, 7.853], [10.51, 6.746, 13.363], [4.714, 9.126, 6.291], [2.556, 3.998, 7.275], [7.647, 6.235, 12.409], [1.894, 0.409, 16.23], [5.969, 3.16, 13.504], [4.116, 7.622, 12.708], [6.7, 4.818, 6.796], [1.29, 4.928, 7.687], [1.968, 9.718, 17.374], [8.761, 9.613, 9.245], [6.905, 5.128, 23.313], [1.655, 7.882, 21.552], [3.374, 3.051, 17.662], [1.647, 5.154, 21.361], [3.064, 4.028, 15.732], [7.164, 1.037, 18.79], [5.304, 3.853, 17.132], [5.159, 7.884, 21.541], [5.158, -0.092, 21.356], [6.906, -0.122, 23.308], [9.378, 6.901, 14.495], [3.403, 5.129, 23.307], [10.408, 9.002, 21.85], [8.654, 1.164, 22.945], [3.158, 4.002, 19.414], [8.654, 6.413, 22.943], [1.503, 0.012, 19.274], [10.086, 1.107, 18.944], [10.43, 3.788, 19.655], [5.155, 1.166, 22.939], [5.154, 2.632, 21.55], [5.293, 0.058, 19.263], [6.949, 4.031, 19.78], [10.405, 7.566, 23.377], [5.218, 7.024, 17.531], [8.739, -0.278, 19.268], [6.903, 7.569, 23.364], [6.934, 8.091, 17.609], [5.155, 6.418, 22.934], [8.776, 9.23, 17.592], [6.903, 2.319, 23.374], [1.934, 1.782, 18.46], [1.651, 2.629, 21.55], [10.402, 5.124, 23.313], [8.661, 7.878, 21.552], [1.263, 4.268, 15.083], [10.4, 3.748, 21.843], [10.402, 2.317, 23.37], [7.81, 6.448, 18.069], [8.559, 3.587, 17.816], [8.758, 5.195, 19.233], [3.402, 3.75, 21.843], [10.491, 9.254, 19.778], [3.408, 7.568, 23.364], [3.53, 8.1, 17.628], [10.408, -0.124, 23.322], [10.42, 2.728, 17.797], [2.617, 6.896, 18.796], [3.402, 2.318, 23.37], [3.408, 9.001, 21.839], [8.661, -0.097, 21.365], [5.156, 5.153, 21.357], [10.33, 6.336, 19.239], [1.653, 1.165, 22.942], [3.41, -0.123, 23.306], [6.184, 6.638, 14.651], [5.173, 9.624, 17.491], [6.865, 9.077, 19.581], [6.667, 2.952, 18.251], [6.905, 3.75, 21.844], [8.652, 2.625, 21.55], [1.652, 6.415, 22.941], [4.796, 1.812, 18.534], [5.218, 0.201, 12.022], [8.652, 5.153, 21.361], [1.533, 5.341, 19.242], [1.247, 4.233, 17.367], [3.42, 9.591, 19.594], [1.65, -0.094, 21.361], [10.969, 1.21, 16.391], [6.912, 9.001, 21.839], [7.61, 7.8, 14.0], [3.178, 1.17, 13.502], [7.405, 3.498, 14.264], [3.151, 7.29, 15.9], [6.332, 8.523, 12.654], [9.571, 9.943, 11.735], [7.183, 8.952, 15.71], [2.512, 10.218, 10.566], [9.407, 10.068, 15.629], [8.8, 9.503, 13.696], [8.12, 1.394, 15.611], [3.23, 1.307, 16.107], [1.283, 5.996, 14.134], [5.069, 4.499, 13.605], [2.457, 8.217, 13.989], [4.767, 5.571, 15.781], [4.536, 9.703, 14.312], [6.201, 2.602, 11.997], [5.575, 6.208, 12.535], [1.676, 10.194, 14.795], [5.793, 0.288, 15.619]]}, "notes_on_the_results": {"known_limit": "Where our DFT code holds a lanthanide's 4f shell in the core, it uses pslibrary's PAW files with an added f projector. That projector was set by agreement with VASP, so a repeat in VASP isn't wholly independent. "}, "run_times": ["melt and quench of 2 cells with the learned potential PET-MAD, 64 runs (164 atoms): 1,965 to 4,419 s each on 4 vCPUs (AMD EPYC, Intel Xeon).", "r²SCAN relaxation in our DFT code, 128 runs (164 atoms): 109 to 863 s each on 16 vCPUs (AMD EPYC, Intel Xeon).", "HSE06 single point in our DFT code, 4 runs (164 atoms): 542 to 845 s each on 16 vCPUs (AMD EPYC, Intel Xeon)."]}